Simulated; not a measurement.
{"formula": "BaIF", "space_group": "P4/nmm", "property": "spin–orbit splittings at the band edges", "method": {"name": "r²SCAN with spin–orbit coupling", "program": "dft", "known_error": "In our tests on 11 semiconductors with no atom heavier than tellurium, r²SCAN's split-off energies were typically 5% under the measured ones (in Carrier and Wei, arXiv:cond-mat/0403409), while its gaps are usually too narrow, and its spin splittings have had only one test against measurement (Sakano et al., arXiv:1205.3005)."}, "notes": ["The bands, and so the gap, were made self-consistent with spin–orbit coupling, with no atom moved.", "The crystal has an inversion, which with time reversal keeps every level twofold, so no band's spins are split.", "The remaining notes are on the crystal's structure and ground state.", "The gap of a halide in r²SCAN+rVV10 is typically 25 to 35% too narrow, by our tests.", "With spin–orbit coupling a gap in r²SCAN+rVV10 is usually too narrow, so it needn't be nearer the real one than the gap without."], "values": {"r²SCAN_gap_without_the_coupling_eV": 4.46, "r²SCAN_gap_with_the_coupling_eV": 4.12, "valence_top_at": "Γ", "conduction_bottom_at": "Γ", "valence_spin_splitting_meV": 0, "valence_spin_splitting_coefficient_α_eV_Å": 0, "conduction_spin_splitting_meV": 0, "conduction_spin_splitting_coefficient_α_eV_Å": 0}, "structure": {"origin_choice": 2, "cell": {"a": 4.656, "c": 7.885}, "sites": [["Ba", "2c", 0.25, 0.25, 0.1692], ["I", "2c", 0.25, 0.25, 0.6528], ["F", "2a", 0.75, 0.25, 0]], "relaxed_in": "r²SCAN+rVV10", "starting_structure": "a measured one from the Crystallography Open Database"}, "ground_state": {"method": "r²SCAN+rVV10", "program": "dft", "energy_above_hull_meV_per_atom": 0, "magnetic_order": "none"}, "notes_on_the_results": {"notes": ["Without the coupling, the valence edge at Γ has three levels within 172 meV. With it, the second pair of levels there lies 132 meV lower than the first, and the third 985 meV lower. The closest fit to one threefold level has a split-off energy of 908 meV. That doesn't count as a value, since without the coupling another level lies 889 meV lower, and the coupling here may be strong enough to mingle the two.", "Without the coupling, the conduction edge isn't a threefold level that lies clear of the other bands, so it gets no split-off energy."]}, "run_times": {"this_property": ["r²SCAN single point, 2 runs (6 atoms): 4 s (216 k-points) and 6 s (75 k-points) on 4 vCPUs (AMD EPYC).", "r²SCAN single point with band energies, 2 runs (6 atoms, 75 k-points): 5 s (bands at 58 k-points) and 5 s (bands at 3 k-points) on 4 vCPUs (AMD EPYC).", "r²SCAN+SOC single point with band energies (6 atoms, 75 k-points, with a search for the band edges over many further k-points): 7 s on 16 vCPUs (AMD EPYC).", "Together these used 3.2 vCPU-minutes."]}}